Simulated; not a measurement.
{"formula": "HgAl2Se4", "space_group": "Fd-3m", "property": "Seebeck coefficient against doping and temperature", "of": {"carriers": "holes"}, "method": {"name": "Boltzmann equation at a constant relaxation time, on r²SCAN's bands with spin–orbit coupling", "program": "The DFT code and BoltzTraP2 26.3.1", "known_error": "In our tests on 18 doped crystals with gaps under 1 eV in r²SCAN, it missed 76 measured coefficients by 24 μV/K in the median, and nine in ten by under 100."}, "notes": ["BoltzTraP2 interpolated the bands from 99 k-points that symmetry leaves distinct, and misses further points near the edges by about 1 meV.", "Each mass is that of one parabolic band with as many holes and the same conductivity or Seebeck coefficient. Those are of the holes alone, and count the undoped crystal's own among them.", "While one sign of carrier conducts, the coefficient depends on how the relaxation time changes with energy, and not on its length. The second set of values has scattering in proportion to the density of states, which in doped crystals missed measurements by more, nearly always falling short, and sometimes had the wrong sign.", "The highest power factor is sought among the dopings of 10¹⁷ to 10²¹ per cm³ that give the coefficient the carriers' own sign, and leave the Fermi level within 0.5 eV of the gap.", "Doping only moves the Fermi level in the static crystal's bands, which is crude at 10²¹ per cm³. Phonon drag and polarons are left out, and whether the crystal can be so doped or so heated isn't calculated.", "The remaining notes are on the crystal's structure and ground state.", "A real form can lie above another if it is made at high pressure or temperature. DFT can also misrank two forms, as r²SCAN puts rutile above anatase, and hcp Co above bcc.", "With spin–orbit coupling a gap in r²SCAN is usually too narrow, so it needn't be nearer the real one than the gap without."], "caution": "Some of these results are doubtful; see the notes after them.", "values": {"net_doping_per_cm3": [1e+18, 1e+19, 1e+20, 1e+21], "seebeck_coefficient_microvolt_per_K": {"300 K": [588, 392, 214, 75], "600 K": [694, 497, 302, 119], "900 K": [437, 536, 343, 151]}, "seebeck_coefficient_with_scattering_by_density_of_states_microvolt_per_K": {"300 K": [494, 299, 130, 48], "600 K": [535, 418, 230, 79], "900 K": [-514, 82, 279, 107]}, "conductivity_over_relaxation_time_1e18_per_ohm_m_s": {"300 K": [0.036, 0.36, 3.5, 34], "600 K": [0.033, 0.33, 3.3, 30], "900 K": [0.038, 0.29, 2.9, 26]}, "undoped_seebeck_coefficient_microvolt_per_K": {"600 K": -521, "900 K": -338}, "undoped_seebeck_coefficient_with_scattering_by_density_of_states_microvolt_per_K": {"600 K": -628, "900 K": -389}, "undoped_conductivity_over_relaxation_time_1e18_per_ohm_m_s": {"600 K": 0.002, "900 K": 0.054}, "undoped_carriers_of_each_sign_per_cm3": {"600 K": 5600000000000000.0, "900 K": 1.8e+17}, "fermi_level_below_the_valence_band_top_eV": {"300 K": [-0.1, -0.04, 0.03, 0.15], "600 K": [-0.28, -0.16, -0.03, 0.13], "900 K": [-0.47, -0.3, -0.11, 0.1]}, "conductivity_mass_in_electron_masses": {"300 K": [0.78, 0.78, 0.8, 0.84], "600 K": [0.85, 0.85, 0.86, 0.94], "900 K": [0.97, 0.97, 0.98, 1.1]}, "seebeck_mass_in_electron_masses": {"300 K": [2.1, 2.1, 2.3, 2.6], "600 K": [2.4, 2.4, 2.4, 2.2], "900 K": [2.2, 2.2, 2.2, 2.0]}, "highest_power_factor_over_relaxation_time_1e10_W_per_m_K2_s": {"300 K": 23, "600 K": 47, "900 K": 61}, "doping_at_that_power_factor_per_cm3": {"300 K": 5e+20, "600 K": 6e+20, "900 K": 7e+20}, "seebeck_coefficient_at_that_power_factor_microvolt_per_K": {"300 K": 118, "600 K": 163, "900 K": 179}, "gap_of_these_bands_eV": 0.83}, "structure": {"origin_choice": 2, "cell": {"a": 10.89}, "sites": [["Hg", "8a", 0.125, 0.125, 0.125], ["Al", "16d", 0.5, 0.5, 0.5], ["Se", "32e", 0.2642, 0.2642, 0.2642]], "relaxed_in": "r²SCAN", "starting_structure": "a calculated one from the Materials Project"}, "ground_state": {"method": "r²SCAN", "program": "dft", "energy_above_hull_meV_per_atom": 55, "magnetic_order": "none"}, "notes_on_the_results": {"notes": ["The undoped crystal's own electrons and holes change the coefficient by 10 μV/K or more up to 10¹⁸ per cm³ at 900 K, and the second set's often at heavier doping and lower temperature too. Those values hang on the gap, and on giving electrons and holes the same relaxation time. r²SCAN usually makes a gap too narrow. HSE06 gives these bands a gap of 1.27 eV.", "The bands have a gap of 0.83 eV, against a gap of 0.93 eV without spin–orbit coupling.", "Within 0.3 eV of their top, the valence bands have maxima at Γ (one valley, shared by 2 bands).", "The undoped values hang on the gap, and the coefficient above all on the assumption that electrons and holes have the same relaxation time. At 600 K they hold only for a perfect crystal, since a real one's defects can outnumber so few carriers. At 600 K the coefficient can be tens of μV/K off, since the sums count no state over 18 kT from the Fermi level. At 300 K the gap is too wide for the sums to give them.", "The remaining notes are on the crystal's structure and ground state.", "The crystal lies 55 meV per atom above another structure of this formula, a measured one (COD 1537368) in space group I-4.", "Without spin–orbit coupling, a narrow gap in r²SCAN of a compound of Sb, Te, Hg or Tl can be too wide as well as too narrow."]}, "run_times": {"this_property": ["r²SCAN+SOC single point with band energies, 4 runs (14 atoms, 4×4×4 k-mesh): from 12 s (bands at 7 k-points) to 44 s (bands at 57 k-points) on 16 vCPUs (Intel Xeon), summing to 1.8 min.", "BoltzTraP2, band interpolation and Boltzmann transport (14 atoms, 13 bands, 99 irreducible k-points): 6 s on 4 vCPUs (AMD EPYC).", "BoltzTraP2, band interpolation and search for valleys (14 atoms, 13 bands, 99 irreducible k-points): 5 s on 4 vCPUs (AMD EPYC).", "Together these used 30 vCPU-minutes."]}}